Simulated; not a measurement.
{"title": "First ligand exchange, on hydroxylated wurtzite ZnO(0001), with 5.6 bridging OH per nm²: InCp binds at O–H and loses Cp as CpH", "sort": "first ligand exchange", "process": "Steps of this sort occur in a precursor's half-cycle of atomic layer deposition. These molecules and this surface are one of many combinations that were calculated for comparison, and need not be a working process.", "equation": "O–H* + InCp → O–In* + CpH", "notation": "A star marks what is bound to the surface. Cp is cyclopentadienyl.", "surface": "hydroxylated wurtzite ZnO(0001), with 5.6 bridging OH per nm²", "molecules": ["InCp, (cyclopentadienyl)indium", "CpH, cyclopentadiene"], "series": [{"series": "on several surfaces: InCp binds at X–H and loses Cp as CpH", "what_changes": "the surface", "here": "hydroxylated wurtzite ZnO(0001), with 5.6 bridging OH per nm²"}], "method": {"slab": "The slab was cut from the bulk crystal, with 4 bilayers, of which the lowest 2 are held. It has one OH for every two top Zn, at places that were sought with the learned potential PET-MAD and ranked in r²SCAN+rVV10. Its back has H on half of the O, which fills its bands. The cell has r²SCAN+rVV10's own lattice constants. The slab is undoped, so the field of the crystal's spontaneous polarisation isn't screened by carriers. For this record DFT relaxed all but the 54 held atoms of the slab's 114 (Zn₄₈H₁₂O₅₄), in a periodic cell of 11.17 by 11.17 Å at 120° (1.08 nm²) that is 27.5 Å high.", "dft": "Plane-wave PAW DFT in our DFT code, with a cutoff of 540 eV (around which the plane waves fade out), the Γ point alone, Gaussian smearing of 0.01 eV and a dipole correction. Each gas is one molecule in a box, at the same cutoff. Structures were converged on r²SCAN+rVV10's own forces, to 0.03 eV/Å unless a doubt says otherwise, by our optimiser, in which a learned potential only chooses the next point. Each energy is then a single point with a search for lower electronic states, magnetic ones included. The values in HSE06-D3(BJ), rev-vdW-DF2 and RPBE are such single points on r²SCAN+rVV10's structures, and not those methods' own minima or saddles. RPBE has no dispersion term, so can put a state that dispersion binds, as it does a large adsorbed molecule, far too high.", "search": "Paths were searched with the potential PET-MAD (PET-MAD-S 1.6, learned from r²SCAN without spin), with D3(BJ) added. From 16 choices of reacting atoms it relaxed 220 poses with the bonds half made, tried to climb from 32 of them to saddles, and drove the bonds from 20 other starts, and found 39 paths, repeats included. The choices were of these sorts: at an OH bonded to three Zn, with that group's own hydrogen; at an OH bonded to three Zn, with the proton of a neighbour, an OH bonded to three Zn; at an O atom bonded to four Zn, with the proton of a neighbour, an OH bonded to three Zn; at an OH bonded to three Zn, with that group's own hydrogen, from a start that also touches an O atom bonded to four Zn; at an OH bonded to three Zn, with that group's own hydrogen, from a start that also touches an OH bonded to three Zn. A second learned potential made 184 further searches for saddles and relaxed 200 poses of the adsorbed gas. 9 of the lowest paths were then tried in DFT. The record gives one that runs downhill from the gas if there is one, and otherwise the lowest, preferring those without side reactions. Each saddle has a negative curvature in DFT, and was followed down on both sides. A lower path, or another reaction altogether, may exist. Any barrier between the gas and the path's start wasn't searched for in DFT.", "zero_point_terms": "They are harmonic, from the vibrations of 20 atoms at and around the reacting bonds, with all the others held. Each is for r²SCAN+rVV10's own states, and needn't suit a method whose value is between others.", "warnings": "The optimiser's points go through the program's interface for dynamics, which can warn of a trajectory's energy whenever the search jumps to an unrelated structure. A real change of electronic state at a given structure shows against its single point, and is then listed as a doubt."}, "known_errors": ["This sort of step missed our check against measurements. Against 4 measured apparent activation energies, of silanes with silica's OH and of water with Al–CH₃, with zero-point terms added, r²SCAN+rVV10 was off by 0.27 eV on average (31% of their mean size), and too low in 2. On the same structures the error was 0.26 eV (30%) in HSE06-D3(BJ), 0.28 eV (33%) in rev-vdW-DF2, 0.48 eV (56%) in RPBE. Of 5 differences over 0.3 eV between those cases, r²SCAN+rVV10 had the right sign in 3, and was off by 0.45 eV (55%) on average. One reference was measured in supercritical CO₂, and one is our slope through two measured rates. No barrier of a metal precursor, or on a nitride, was checked. As a rough test of energies, one molecule's ligand exchanges in r²SCAN+rVV10 released this share of a whole cycle's measured heat, which includes the film's condensation: 72% for Al₂O₃.", "In 97 random steps of this kind, searched with one potential, a second search with twice the tries found a path more than 0.1 eV lower, or one with no barrier, in 16, where barriers averaged 0.9 eV. Three slower ones hadn't ended, and neither search can find a mechanism that wasn't among its routes.", "On our structures, mostly of non-metals, VASP's single points repeated 133 of r²SCAN+rVV10's barriers to 0.008 eV on average (1% of their mean size), and 159 reaction energies to 0.012 eV (1%). A finer k-mesh moved such values by under 0.01 eV on average (under 1%), and by 0.17 eV at most.", "Energies are electronic ones, extrapolated to no smearing, with no zero-point, thermal or entropy terms and no spin–orbit coupling. They hold for this slab and coverage, and the slab's size wasn't varied for this case."], "reacting_bonds": {"site_and_mechanism": "at an OH bonded to three Zn, with that group's own hydrogen, from a start that also touches an OH bonded to three Zn", "bonds_to_form": ["H109–C116", "In115–O103"], "bonds_to_break": ["O103–H109"], "pairs_that_the_search_drew_together": ["In115–O106"], "bonds_free_to_break_or_stay": ["In115–C116", "In115–C117", "In115–C118", "In115–C119", "In115–C120"]}, "outcome": "Two saddles were found on the path. The path's largest rise is from the path's start to the products apart.", "values": [{"quantity": "barrier", "definition": "The energy of saddle 2 less that of the path's start. It's the path's largest rise from a minimum to a later saddle.", "eV": {"r²SCAN+rVV10": 1.2, "HSE06-D3(BJ)": 1.38, "rev-vdW-DF2": 1.01, "RPBE": 1.13}, "agreement": "The slab's 3 methods with dispersion span 0.37 eV, or 31% of r²SCAN+rVV10's value.", "zero_point_term_to_add_eV": {"r²SCAN+rVV10": -0.07}}, {"quantity": "saddle's energy from the gas"}, {"quantity": "reverse barrier", "definition": "The energy of saddle 2 less that of the path's end. It's the largest such rise on the way back from the path's end.", "eV": {"r²SCAN+rVV10": 0.29, "HSE06-D3(BJ)": 0.4, "rev-vdW-DF2": 0.27, "RPBE": 0.19}, "agreement": "The slab's 3 methods with dispersion span 0.13 eV, or 45% of r²SCAN+rVV10's value.", "zero_point_term_to_add_eV": {"r²SCAN+rVV10": -0.06}}, {"quantity": "largest rise", "definition": "Each method's own largest rise from one state to a later one, between the reactants and the products, among the states that it calculated. In r²SCAN+rVV10 it's from the path's start to the products apart.", "eV": {"r²SCAN+rVV10": 1.43, "HSE06-D3(BJ)": 1.48, "rev-vdW-DF2": 1.1, "RPBE": 1.13}, "agreement": "The slab's 3 methods with dispersion span 0.38 eV, or 27% of r²SCAN+rVV10's value.", "zero_point_term_to_add_eV": {"r²SCAN+rVV10": -0.03}}, {"quantity": "adsorption energy", "definition": "The energy of the path's start less that of the reactants apart. It's negative where the gas binds. The value includes a change of the surface's own, in which Zn97–O103 parted. The value includes a change in the gas, in which In115–C119 and In115–C120 parted. Only places near the reacting sites were searched.", "eV": {"r²SCAN+rVV10": -1.4, "HSE06-D3(BJ)": -1.51, "rev-vdW-DF2": -1.13, "RPBE": -0.54}, "agreement": "The slab's 3 methods with dispersion agree on the sign, and span 0.38 eV, or 27% of r²SCAN+rVV10's value. RPBE, without dispersion, has the same sign as r²SCAN+rVV10.", "zero_point_term_to_add_eV": {"r²SCAN+rVV10": 0.02}}, {"quantity": "reaction energy", "definition": "The energy of the products apart less that of the reactants apart. It's negative where the step releases energy. The surface after was relaxed from this path's end, and may not be in its lowest form.", "eV": {"r²SCAN+rVV10": 0.03, "HSE06-D3(BJ)": -0.02, "rev-vdW-DF2": -0.04, "RPBE": 0.01}, "agreement": "The slab's 3 methods with dispersion lie on both sides of zero, and span 0.07 eV.", "zero_point_term_to_add_eV": {"r²SCAN+rVV10": -0.01}}, {"quantity": "reaction energy before anything leaves", "definition": "The energy of the path's end less that of the reactants apart.", "eV": {"r²SCAN+rVV10": -0.49, "HSE06-D3(BJ)": -0.53, "rev-vdW-DF2": -0.39, "RPBE": 0.4}, "agreement": "The slab's 3 methods with dispersion agree on the sign, and span 0.14 eV, or 29% of r²SCAN+rVV10's value. RPBE, without dispersion, has the opposite sign to r²SCAN+rVV10.", "zero_point_term_to_add_eV": {"r²SCAN+rVV10": 0.02}}, {"quantity": "desorption energy of what leaves", "definition": "The energy of the products apart less that of the path's end. It includes the surface's relaxation afterwards, and no barrier to it was searched for.", "eV": {"r²SCAN+rVV10": 0.52, "HSE06-D3(BJ)": 0.51, "rev-vdW-DF2": 0.36, "RPBE": -0.39}, "agreement": "The slab's 3 methods with dispersion agree on the sign, and span 0.16 eV, or 31% of r²SCAN+rVV10's value. RPBE, without dispersion, has the opposite sign to r²SCAN+rVV10.", "zero_point_term_to_add_eV": {"r²SCAN+rVV10": -0.02}}], "notes": ["A separate search over sites and conformers found no product of this equation alone that lies more than 0.05 eV below this path's."], "states": {"about": "All of these are r²SCAN+rVV10's, unless a key names another method. An atom's number is its place in the cell, and a bonded neighbour is any atom within about 1.3 times the sum of the covalent radii, which at a saddle can be a mere contact. Energies count from the surface before the step, with any arriving gas far away. An imaginary wavenumber is from DFT's curvature along a direction that the optimiser's model gave, so its size is a lower limit. Stiff vibrations are the harmonic ones above 1300 cm⁻¹, of the atoms around the reacting bonds alone. A slab's gap and edges are those of the whole thin slab at its k-points, surface states and underside included, so they aren't the material's own. Where a molecule has no bound empty level, its LUMO is a state of its box. The dipole is the whole cell's, and is positive where its positive end is on top.", "in_order": [{"state": "the surface before the step", "is": "a minimum", "lengths_Å": {"O103–H109": 0.96}, "stiff_vibrations_per_cm": [3830, 3832], "bonded_neighbours_Å": {"O103": "H109 0.96, Zn97 2.09, Zn92 2.20, Zn95 2.20", "O106": "H112 0.96, Zn102 2.09, Zn92 2.20, Zn94 2.21", "H109": "O103 0.96"}, "bader_charges_e": {"O103": -1.25, "O106": -1.25, "H109": 0.54}, "gap_eV": {"r²SCAN+rVV10": 1.57, "HSE06-D3(BJ)": 2.86}, "band_edges_from_the_vacuum_eV": {"r²SCAN+rVV10": {"highest_filled": -4.23, "lowest_empty": -2.67}, "HSE06-D3(BJ)": {"highest_filled": -4.99, "lowest_empty": -2.13}}, "dipole_e_Å": 0.35}, {"state": "the arriving gas", "is": "a molecule of InC₅H₅", "lengths_Å": {"In115–C116": 2.61, "In115–C117": 2.61, "In115–C118": 2.61, "In115–C119": 2.61, "In115–C120": 2.61}, "bonded_neighbours_Å": {"In115": "C116 2.61, C117 2.61, C120 2.61, C118 2.61, C119 2.61", "C116": "H121 1.08, C117 1.42, C120 1.42, In115 2.61", "C117": "H122 1.08, C116 1.42, C118 1.42, In115 2.61", "C118": "H123 1.08, C119 1.42, C117 1.42, In115 2.61", "C119": "H124 1.08, C118 1.42, C120 1.42, In115 2.61", "C120": "H125 1.08, C119 1.42, C116 1.42, In115 2.61"}, "bader_charges_e": {"In115": 0.52, "C116": -0.13, "C117": -0.13, "C118": -0.13, "C119": -0.13, "C120": -0.13}, "homo_lumo_gap_eV": {"r²SCAN+rVV10": 4.89, "HSE06-D3(BJ)": 5.29}}, {"state": "the path's start", "is": "a minimum", "energy_eV": -1.4, "lengths_Å": {"H109–C116": 4.11, "In115–O103": 2.22, "O103–H109": 0.96, "In115–O106": 2.25, "In115–C116": 2.71, "In115–C117": 2.33, "In115–C118": 2.73, "In115–C119": 3.21, "In115–C120": 3.2}, "bonded_neighbours_Å": {"O103": "H109 0.96, Zn92 1.97, In115 2.22", "O106": "H112 0.96, Zn102 1.98, In115 2.25", "H109": "O103 0.96", "In115": "O103 2.22, O106 2.25, C117 2.33, C116 2.71, C118 2.73, Zn97 2.56", "C116": "H121 1.08, C120 1.40, C117 1.44, In115 2.71", "C117": "H122 1.08, C118 1.44, C116 1.44, In115 2.33", "C118": "H123 1.08, C119 1.39, C117 1.44, In115 2.73", "C119": "H124 1.08, C118 1.39, C120 1.41", "C120": "H125 1.08, C116 1.40, C119 1.41"}, "bader_charges_e": {"O103": -1.24, "O106": -1.24, "H109": 0.55, "In115": 1.02, "C116": -0.12, "C117": -0.24, "C118": -0.12, "C119": -0.07, "C120": -0.08, "sum over the atoms from the gas": 0.44}, "gap_eV": {"r²SCAN+rVV10": 1.17, "HSE06-D3(BJ)": 1.77}, "dipole_e_Å": -0.47, "other_bonds_since_the_reactants": "Zn97–In115 formed, and Zn92–O106, Zn94–O106, Zn95–O103 and Zn97–O103 parted"}, {"state": "saddle 1", "is": "a saddle", "energy_eV": -1.23, "lengths_Å": {"H109–C116": 3.02, "In115–O103": 2.18, "O103–H109": 0.96, "In115–O106": 2.24, "In115–C116": 3.11, "In115–C117": 2.6, "In115–C118": 2.38, "In115–C119": 2.87, "In115–C120": 3.25}, "angles_deg": {"O103–H109–C116": 96, "In115–C116–H109": 53, "H109–O103–In115": 115, "C116–In115–O103": 74, "C117–In115–O103": 84, "C118–In115–O103": 117, "C119–In115–O103": 116, "C120–In115–O103": 91}, "imaginary_wavenumber_per_cm": 59, "bonded_neighbours_Å": {"O103": "H109 0.96, Zn92 1.95, In115 2.18", "O106": "H112 0.96, Zn102 1.98, In115 2.24", "H109": "O103 0.96", "In115": "O103 2.18, O106 2.24, C118 2.38, C117 2.60, Zn97 2.59", "C116": "H121 1.08, C117 1.40, C120 1.41", "C117": "H122 1.08, C116 1.40, C118 1.44, In115 2.60", "C118": "H123 1.08, C119 1.43, C117 1.44, In115 2.38", "C119": "H124 1.08, C120 1.39, C118 1.43", "C120": "H125 1.08, C119 1.39, C116 1.41"}, "bader_charges_e": {"O103": -1.25, "O106": -1.24, "H109": 0.56, "In115": 1.04, "C116": -0.06, "C117": -0.15, "C118": -0.23, "C119": -0.09, "C120": -0.08}, "gap_eV": {"r²SCAN+rVV10": 0.94, "HSE06-D3(BJ)": 1.41}, "dipole_e_Å": -0.46, "other_bonds_since_the_reactants": "Zn97–In115 formed, and Zn92–O106, Zn94–O106, Zn95–O103 and Zn97–O103 parted"}, {"state": "intermediate 1", "is": "a minimum", "energy_eV": -1.31, "lengths_Å": {"H109–C116": 2.39, "In115–O103": 2.15, "O103–H109": 0.97, "In115–O106": 2.23, "In115–C116": 3.45, "In115–C117": 2.88, "In115–C118": 2.33, "In115–C119": 2.79, "In115–C120": 3.4}, "other_bonds_since_the_reactants": "Zn97–In115 formed, and Zn92–O106, Zn94–O106, Zn95–O103 and Zn97–O103 parted"}, {"state": "saddle 2", "is": "a saddle", "energy_eV": -0.2, "lengths_Å": {"H109–C116": 1.19, "In115–O103": 2.11, "O103–H109": 1.63, "In115–O106": 2.27, "In115–C116": 3.48, "In115–C117": 3.06, "In115–C118": 2.81, "In115–C119": 3.23, "In115–C120": 3.64}, "angles_deg": {"O103–H109–C116": 158, "In115–C116–H109": 50, "H109–O103–In115": 99, "C116–In115–O103": 53, "C117–In115–O103": 73, "C118–In115–O103": 94, "C119–In115–O103": 85, "C120–In115–O103": 63}, "imaginary_wavenumber_per_cm": 97, "bonded_neighbours_Å": {"O103": "Zn92 1.98, Zn95 2.08, In115 2.11", "O106": "H112 0.96, Zn102 1.99, In115 2.27", "H109": "C116 1.19", "In115": "O103 2.11, O106 2.27, Zn97 2.79", "C116": "H121 1.09, H109 1.19, C117 1.47, C120 1.48", "C117": "H122 1.08, C118 1.37, C116 1.47", "C118": "H123 1.08, C117 1.37, C119 1.46", "C119": "H124 1.08, C120 1.36, C118 1.46", "C120": "H125 1.08, C119 1.36, C116 1.48"}, "bader_charges_e": {"O103": -1.23, "O106": -1.25, "H109": 0.27, "In115": 0.79, "C116": -0.11, "C117": -0.06, "C118": -0.13, "C119": -0.06, "C120": -0.04}, "gap_eV": {"r²SCAN+rVV10": 1.3, "HSE06-D3(BJ)": 1.94}, "dipole_e_Å": -0.05, "other_bonds_since_the_reactants": "Zn97–In115 formed, and Zn92–O106, Zn94–O106 and Zn97–O103 parted"}, {"state": "the path's end", "is": "a minimum", "energy_eV": -0.49, "lengths_Å": {"H109–C116": 1.1, "In115–O103": 2.12, "O103–H109": 2.47, "In115–O106": 2.27, "In115–C116": 3.82, "In115–C117": 3.38, "In115–C118": 3.48, "In115–C119": 3.98, "In115–C120": 4.16}, "bonded_neighbours_Å": {"O103": "Zn92 2.05, Zn97 2.07, Zn95 2.18, In115 2.12", "O106": "H112 0.96, Zn102 1.98, In115 2.27", "H109": "C116 1.10", "In115": "O103 2.12, O106 2.27", "C116": "H121 1.10, H109 1.10, C120 1.49, C117 1.49", "C117": "H122 1.08, C118 1.35, C116 1.49", "C118": "H123 1.08, C117 1.35, C119 1.46", "C119": "H124 1.08, C120 1.35, C118 1.46", "C120": "H125 1.08, C119 1.35, C116 1.49"}, "bader_charges_e": {"O103": -1.27, "O106": -1.25, "H109": 0.06, "In115": 0.71, "C116": -0.03, "C117": -0.08, "C118": -0.05, "C119": -0.04, "C120": -0.05}, "gap_eV": {"r²SCAN+rVV10": 1.22, "HSE06-D3(BJ)": 1.91}, "dipole_e_Å": -0.08, "other_bonds_since_the_reactants": "Zn92–O106 and Zn94–O106 parted"}, {"state": "the surface after the step", "is": "a minimum", "lengths_Å": {"In115–O103": 2.1, "In115–O106": 2.26}, "stiff_vibrations_per_cm": [3804], "bonded_neighbours_Å": {"O103": "Zn92 2.05, Zn97 2.07, Zn95 2.19, In115 2.10", "O106": "H112 0.96, Zn102 1.98, In115 2.26", "In115": "O103 2.10, O106 2.26"}, "bader_charges_e": {"O103": -1.27, "O106": -1.26, "In115": 0.69}, "gap_eV": {"r²SCAN+rVV10": 1.3, "HSE06-D3(BJ)": 2.04}, "band_edges_from_the_vacuum_eV": {"r²SCAN+rVV10": {"highest_filled": -4.72, "lowest_empty": -3.41}, "HSE06-D3(BJ)": {"highest_filled": -5.01, "lowest_empty": -2.97}}, "dipole_e_Å": -0.12, "other_bonds_since_the_reactants": "Zn92–O106 and Zn94–O106 parted"}, {"state": "the leaving gas", "is": "a molecule of C₅H₆", "lengths_Å": {"H109–C116": 1.1}, "bonded_neighbours_Å": {"H109": "C116 1.10", "C116": "H109 1.10, H121 1.10, C117 1.50, C120 1.50", "C117": "H122 1.08, C118 1.35, C116 1.50", "C118": "H123 1.08, C117 1.35, C119 1.46", "C119": "H124 1.08, C120 1.35, C118 1.46", "C120": "H125 1.08, C119 1.35, C116 1.50"}, "bader_charges_e": {"H109": 0.03, "C116": 0.02, "C117": -0.05, "C118": -0.04, "C119": -0.04, "C120": -0.05}, "homo_lumo_gap_eV": {"r²SCAN+rVV10": 4.15, "HSE06-D3(BJ)": 5.0}}]}, "structures": {"about": "Positions in Å of the reacting groups and the atoms that hold them, with the vacuum along +z. The slab is periodic in its plane, so two bonded atoms may be printed a cell apart. The minima and saddles are r²SCAN+rVV10's.", "the path's start": "Zn92 0.87 8.03 15.48; Zn95 0.76 11.38 15.43; Zn97 -1.99 9.63 15.42; Zn102 -1.98 6.48 15.42; O103 0.69 8.14 17.43; O106 -1.88 6.63 17.39; H109 0.83 7.29 17.87; H112 -2.69 6.34 17.81; In115 -1.41 8.80 17.76; C116 -0.96 10.36 19.94; C117 -1.58 9.07 20.07; C118 -3.00 9.28 19.93; C119 -3.21 10.63 19.69; C120 -1.97 11.30 19.70; H121 0.10 10.55 20.05; H122 -1.12 8.19 20.50; H123 -3.76 8.51 20.04; H124 -4.17 11.10 19.51; H125 -1.82 12.36 19.54", "saddle 1": "Zn92 0.87 8.03 15.45; Zn95 0.77 11.38 15.43; Zn97 -2.00 9.63 15.44; Zn102 -1.99 6.48 15.42; O103 0.59 8.31 17.36; O106 -1.98 6.62 17.40; H109 1.06 7.83 18.05; H112 -2.82 6.34 17.76; In115 -1.49 8.76 17.83; C116 0.17 9.60 20.32; C117 -0.72 8.52 20.30; C118 -2.05 9.06 20.12; C119 -1.92 10.49 20.08; C120 -0.56 10.80 20.19; H121 1.25 9.52 20.42; H122 -0.49 7.48 20.45; H123 -2.97 8.52 20.27; H124 -2.74 11.19 19.97; H125 -0.14 11.80 20.18", "saddle 2": "Zn92 0.84 8.19 15.50; Zn95 0.73 11.17 15.70; Zn97 -2.00 9.63 15.12; Zn102 -1.94 6.47 15.41; O103 0.37 9.51 16.90; O106 -1.27 6.81 17.26; H109 1.32 9.44 18.21; H112 -1.58 6.19 17.93; In115 -1.48 9.00 17.79; C116 1.61 9.35 19.36; C117 0.72 8.27 19.80; C118 -0.39 8.83 20.37; C119 -0.19 10.27 20.46; C120 1.02 10.58 19.92; H121 2.69 9.20 19.40; H122 0.87 7.22 19.58; H123 -1.24 8.30 20.78; H124 -0.90 10.97 20.88; H125 1.44 11.57 19.81", "the path's end": "Zn92 0.72 8.18 15.42; Zn95 0.66 11.22 15.63; Zn97 -1.81 9.59 15.33; Zn102 -2.00 6.46 15.39; O103 -0.22 9.51 16.66; O106 -1.64 6.82 17.29; H109 2.05 9.04 17.53; H112 -2.13 6.24 17.88; In115 -1.19 8.76 18.39; C116 2.59 8.36 18.19; C117 1.77 7.15 18.50; C118 1.52 7.12 19.83; C119 2.16 8.26 20.47; C120 2.80 8.99 19.53; H121 3.54 8.12 17.68; H122 1.42 6.45 17.76; H123 0.94 6.37 20.35; H124 2.11 8.48 21.52; H125 3.35 9.91 19.69"}, "run_times": ["search for the step's paths with the learned potential PET-MAD and D3(BJ) (125 atoms): 5,265 s on 16 vCPUs (AMD EPYC).", "first guesses at the step's saddles with the learned potential PET-MAD and D3(BJ) (125 atoms): 468 s on 16 vCPUs (AMD EPYC).", "searches for saddles and their ends with a learned potential, and not DFT, 3 runs (125 atoms): 50 to 400 s each on one shared H100.", "turning groups about their bonds, with no energies: 2 s on 4 vCPUs (AMD EPYC).", "relaxations with a learned potential, and not DFT, 2 runs (114 to 125 atoms): 36 to 39 s each on one shared H100.", "checks of the proposed structures with the learned potential PET-MAD and D3(BJ), 2 runs (125 atoms): 49 to 275 s each on 8 vCPUs (AMD EPYC, Intel Xeon).", "r²SCAN+rVV10 relaxation in our DFT code, with the learned potential PET-MAD choosing the steps, 8 runs (114 to 125 atoms): 33 to 133 s each on 16 vCPUs (AMD EPYC, Intel Xeon).", "r²SCAN+rVV10 single point in our DFT code, with a search for lower electronic states, 13 runs (114 to 125 atoms): 41 to 185 s each on 16 vCPUs (AMD EPYC, Intel Xeon).", "r²SCAN+rVV10 relaxation of a molecule in our DFT code, with the learned potential PET-MAD choosing the steps, 3 runs (11 atoms): 18 to 38 s each on 8 vCPUs (AMD EPYC).", "r²SCAN+rVV10 single point of a molecule in our DFT code, with a search for lower electronic states, 3 runs (11 atoms): 28 to 45 s each on 8 vCPUs (AMD EPYC).", "r²SCAN+rVV10 search for saddles and their ends in our DFT code, with the learned potential PET-MAD choosing the steps, 3 runs (125 atoms): 2,010 to 2,999 s each on 16 vCPUs (AMD EPYC, Intel Xeon).", "search for the lowest product with the learned potential PET-MAD and D3(BJ) (125 atoms): 793 s on 16 vCPUs (AMD EPYC).", "rev-vdW-DF2 single point of a molecule in our DFT code, with a search for lower electronic states, 2 runs (11 atoms): 21 to 24 s each on 8 vCPUs (AMD EPYC, Intel Xeon).", "RPBE single point of a molecule in our DFT code, with a search for lower electronic states, 2 runs (11 atoms): 12 to 14 s each on 8 vCPUs (AMD EPYC).", "HSE06-D3(BJ) single point of a molecule in our DFT code, with a search for lower electronic states, 2 runs (11 atoms): 31 to 32 s each on 8 vCPUs (AMD EPYC).", "rev-vdW-DF2 single point in our DFT code, with a search for lower electronic states (114 atoms): 48 s on 16 vCPUs (AMD EPYC).", "RPBE single point in our DFT code, with a search for lower electronic states (114 atoms): 33 s on 16 vCPUs (AMD EPYC).", "HSE06-D3(BJ) single point in our DFT code, with a search for lower electronic states (114 atoms): 16 s on one H200.", "rev-vdW-DF2 single points on 5 structures in our DFT code, with a search for lower electronic states (125 atoms): 723 s on 16 vCPUs (Intel Xeon).", "RPBE single points on 5 structures in our DFT code, with a search for lower electronic states (125 atoms): 288 s on 16 vCPUs (Intel Xeon 6975P-C).", "HSE06-D3(BJ) single points on 5 structures in our DFT code, with a search for lower electronic states (125 atoms): 71 s on one H100.", "r²SCAN+rVV10 force constants by finite differences in our DFT code, 6 runs (114 to 125 atoms): 477 to 2,297 s each on 16 vCPUs (AMD EPYC, AMD EPYC 9755, Intel Xeon).", "r²SCAN+rVV10 force constants by finite differences in our DFT code, 2 runs (11 atoms): 240 to 247 s each on 8 vCPUs (AMD EPYC, Intel Xeon)."]}